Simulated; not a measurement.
{"series": "On NiF₂(110), one Ni atom takes one Cl after another", "what_changes": "their number", "about": "These values are gathered from the members' own records, and the series may have further members that aren't given here. A pair of members is compared in the methods that have both. The methods disagree on it if two put it in opposite orders, each by more than any stated margin, and it's otherwise too close to tell if one is within that margin. Signs are counted likewise. A percentage is null where the mean size is within the margin. Agreement between methods doesn't show that they're right.", "quantities": [{"quantity": "the energy of the whole removal from this site, in eV", "methods_and_checks": ["A model of a step in thermal atomic layer etching. Materials and reagents are varied systematically, so this pair needn't be a known or workable etch. Each value is the energy of its equation's right side less the left, so a large positive one is a very unfavourable step. What isn't in square brackets is a gas. Each gas is the one written molecule, though some would condense or form dimers, as those of Al and Ga do strongly. Plane-wave PAW DFT, with no zero-point terms. Learned potentials proposed the structures, r²SCAN+rVV10 converged them, and any other method is a single point on those. RPBE has no dispersion term, so can put a state that dispersion binds, as it does a large adsorbed molecule, far too high. This sort missed our check against the temperatures at which chlorosilanes and TiCl₄ begin to etch fluoride powders, which tests only an order. Over 17 cases, the energy of an atom's whole removal from one flat face in r²SCAN+rVV10 put 28 of 38 like pairs (74%) in the measured order, where the mark was 75% and chance gives 50%. Those cases rest on seven slabs, and no other ligand or sort of surface was tested. With two or more ligands on the atom, one search alone can miss a far lower form. "], "members": [{"member": "1", "note": "[surface] + HCl → [vacancy] + NiFCl + HF. In r²SCAN+rVV10 the vacancy can heal by 0.9 eV. HSE06-D3(BJ) and rev-vdW-DF2 are less sure here.", "r²SCAN+rVV10": 4.94, "HSE06-D3(BJ)": 4.47, "rev-vdW-DF2": 3.42, "RPBE": 2.09, "ωB97M-V": 4.94}, {"member": "2", "note": "[surface] + 2 HCl → [vacancy] + NiCl₂ + 2 HF. In r²SCAN+rVV10 the vacancy can heal by 0.9 eV. HSE06-D3(BJ) and rev-vdW-DF2 are less sure here.", "r²SCAN+rVV10": 4.35, "HSE06-D3(BJ)": 3.86, "rev-vdW-DF2": 2.84, "RPBE": 1.53, "ωB97M-V": 4.4}], "agreement": {"margin": 0.03, "all methods but RPBE": {"on_each_member's_sign": {"agree": 2, "disagree": 0}, "on_each_pair's_order": {"agree": 1, "disagree": 0}}, "all methods": {"on_each_member's_sign": {"agree": 2, "disagree": 0}, "on_each_pair's_order": {"agree": 1, "disagree": 0}}, "HSE06-D3(BJ) against r²SCAN+rVV10": {"on_each_member's_sign": {"agree": 2, "disagree": 0}, "on_each_pair's_order": {"agree": 1, "disagree": 0}, "mean_difference": -0.48, "mean_absolute_difference_as_percent_of_the_mean_size": 10.3, "mean_absolute_difference_in_changes_between_members_as_percent_of_their_mean_size": 3.4}, "rev-vdW-DF2 against r²SCAN+rVV10": {"on_each_member's_sign": {"agree": 2, "disagree": 0}, "on_each_pair's_order": {"agree": 1, "disagree": 0}, "mean_difference": -1.52, "mean_absolute_difference_as_percent_of_the_mean_size": 32.6, "mean_absolute_difference_in_changes_between_members_as_percent_of_their_mean_size": 1.7}, "ωB97M-V against r²SCAN+rVV10": {"on_each_member's_sign": {"agree": 2, "disagree": 0}, "on_each_pair's_order": {"agree": 1, "disagree": 0}, "mean_difference": 0.025, "mean_absolute_difference_as_percent_of_the_mean_size": 0.5, "mean_absolute_difference_in_changes_between_members_as_percent_of_their_mean_size": 8.5}, "RPBE against r²SCAN+rVV10": {"on_each_member's_sign": {"agree": 2, "disagree": 0}, "on_each_pair's_order": {"agree": 1, "disagree": 0}, "mean_difference": -2.83, "mean_absolute_difference_as_percent_of_the_mean_size": 61.0, "mean_absolute_difference_in_changes_between_members_as_percent_of_their_mean_size": 5.1}}}, {"quantity": "the energy of the whole removal from the bulk crystal, in eV", "methods_and_checks": ["A model of a step in thermal atomic layer etching. Materials and reagents are varied systematically, so this pair needn't be a known or workable etch. Each value is the energy of its equation's right side less the left, so a large positive one is a very unfavourable step. What isn't in square brackets is a gas. Each gas is the one written molecule, though some would condense or form dimers, as those of Al and Ga do strongly. Plane-wave PAW DFT, with no zero-point terms. Learned potentials proposed the structures, r²SCAN+rVV10 converged them, and any other method is a single point on those. RPBE has no dispersion term, so can put a state that dispersion binds, as it does a large adsorbed molecule, far too high. This sort missed our check against the temperatures at which chlorosilanes and TiCl₄ begin to etch fluoride powders, which tests only an order. Over 17 cases, the energy of an atom's whole removal from one flat face in r²SCAN+rVV10 put 28 of 38 like pairs (74%) in the measured order, where the mark was 75% and chance gives 50%. Those cases rest on seven slabs, and no other ligand or sort of surface was tested. With two or more ligands on the atom, one search alone can miss a far lower form. "], "members": [{"member": "1", "note": "[Ni's share of the crystal] + HCl → NiFCl + HF.", "r²SCAN+rVV10": 2.97, "HSE06-D3(BJ)": 2.65, "rev-vdW-DF2": 1.9, "RPBE": 1.0, "ωB97M-V": 2.95}, {"member": "2", "note": "[Ni's share of the crystal] + 2 HCl → NiCl₂ + 2 HF.", "r²SCAN+rVV10": 2.39, "HSE06-D3(BJ)": 2.04, "rev-vdW-DF2": 1.32, "RPBE": 0.44, "ωB97M-V": 2.41}], "agreement": {"margin": 0.03, "all methods but RPBE": {"on_each_member's_sign": {"agree": 2, "disagree": 0}, "on_each_pair's_order": {"agree": 1, "disagree": 0}}, "all methods": {"on_each_member's_sign": {"agree": 2, "disagree": 0}, "on_each_pair's_order": {"agree": 1, "disagree": 0}}, "HSE06-D3(BJ) against r²SCAN+rVV10": {"on_each_member's_sign": {"agree": 2, "disagree": 0}, "on_each_pair's_order": {"agree": 1, "disagree": 0}, "mean_difference": -0.335, "mean_absolute_difference_as_percent_of_the_mean_size": 12.5, "mean_absolute_difference_in_changes_between_members_as_percent_of_their_mean_size": 5.2}, "rev-vdW-DF2 against r²SCAN+rVV10": {"on_each_member's_sign": {"agree": 2, "disagree": 0}, "on_each_pair's_order": {"agree": 1, "disagree": 0}, "mean_difference": -1.07, "mean_absolute_difference_as_percent_of_the_mean_size": 39.9, "mean_absolute_difference_in_changes_between_members_as_percent_of_their_mean_size": 0.0}, "ωB97M-V against r²SCAN+rVV10": {"on_each_member's_sign": {"agree": 2, "disagree": 0}, "on_each_pair's_order": {"agree": 1, "disagree": 0}, "mean_difference": 0.0, "mean_absolute_difference_as_percent_of_the_mean_size": 0.7, "mean_absolute_difference_in_changes_between_members_as_percent_of_their_mean_size": 6.9}, "RPBE against r²SCAN+rVV10": {"on_each_member's_sign": {"agree": 2, "disagree": 0}, "on_each_pair's_order": {"agree": 1, "disagree": 0}, "mean_difference": -1.96, "mean_absolute_difference_as_percent_of_the_mean_size": 73.1, "mean_absolute_difference_in_changes_between_members_as_percent_of_their_mean_size": 3.4}}}, {"quantity": "the energy of the whole removal from this site by that reagent, in eV", "methods_and_checks": ["A model of a step in thermal atomic layer etching. Materials and reagents are varied systematically, so this pair needn't be a known or workable etch. Each value is the energy of its equation's right side less the left, so a large positive one is a very unfavourable step. What isn't in square brackets is a gas. Each gas is the one written molecule, though some would condense or form dimers, as those of Al and Ga do strongly. Plane-wave PAW DFT, with no zero-point terms. Learned potentials proposed the structures, r²SCAN+rVV10 converged them, and any other method is a single point on those. RPBE has no dispersion term, so can put a state that dispersion binds, as it does a large adsorbed molecule, far too high. This sort missed our check against the temperatures at which chlorosilanes and TiCl₄ begin to etch fluoride powders, which tests only an order. Over 17 cases, the energy of an atom's whole removal from one flat face in r²SCAN+rVV10 put 28 of 38 like pairs (74%) in the measured order, where the mark was 75% and chance gives 50%. Those cases rest on seven slabs, and no other ligand or sort of surface was tested. With two or more ligands on the atom, one search alone can miss a far lower form. "], "members": [{"member": "1", "note": "[surface] + SiCl₄ → [vacancy] + NiFCl + SiFCl₃. In r²SCAN+rVV10 the vacancy can heal by 0.9 eV. HSE06-D3(BJ) and rev-vdW-DF2 are less sure here.", "r²SCAN+rVV10": 4.39, "HSE06-D3(BJ)": 4.03, "rev-vdW-DF2": 2.94, "RPBE": 1.63, "ωB97M-V": 4.42}, {"member": "2", "note": "[surface] + 2 SiCl₄ → [vacancy] + NiCl₂ + 2 SiFCl₃. In r²SCAN+rVV10 the vacancy can heal by 0.9 eV. HSE06-D3(BJ) and rev-vdW-DF2 are less sure here.", "r²SCAN+rVV10": 3.27, "HSE06-D3(BJ)": 2.99, "rev-vdW-DF2": 1.88, "RPBE": 0.61, "ωB97M-V": 3.35}], "agreement": {"margin": 0.03, "all methods but RPBE": {"on_each_member's_sign": {"agree": 2, "disagree": 0}, "on_each_pair's_order": {"agree": 1, "disagree": 0}}, "all methods": {"on_each_member's_sign": {"agree": 2, "disagree": 0}, "on_each_pair's_order": {"agree": 1, "disagree": 0}}, "HSE06-D3(BJ) against r²SCAN+rVV10": {"on_each_member's_sign": {"agree": 2, "disagree": 0}, "on_each_pair's_order": {"agree": 1, "disagree": 0}, "mean_difference": -0.32, "mean_absolute_difference_as_percent_of_the_mean_size": 8.4, "mean_absolute_difference_in_changes_between_members_as_percent_of_their_mean_size": 7.1}, "rev-vdW-DF2 against r²SCAN+rVV10": {"on_each_member's_sign": {"agree": 2, "disagree": 0}, "on_each_pair's_order": {"agree": 1, "disagree": 0}, "mean_difference": -1.42, "mean_absolute_difference_as_percent_of_the_mean_size": 37.1, "mean_absolute_difference_in_changes_between_members_as_percent_of_their_mean_size": 5.4}, "ωB97M-V against r²SCAN+rVV10": {"on_each_member's_sign": {"agree": 2, "disagree": 0}, "on_each_pair's_order": {"agree": 1, "disagree": 0}, "mean_difference": 0.055, "mean_absolute_difference_as_percent_of_the_mean_size": 1.4, "mean_absolute_difference_in_changes_between_members_as_percent_of_their_mean_size": 4.5}, "RPBE against r²SCAN+rVV10": {"on_each_member's_sign": {"agree": 2, "disagree": 0}, "on_each_pair's_order": {"agree": 1, "disagree": 0}, "mean_difference": -2.71, "mean_absolute_difference_as_percent_of_the_mean_size": 70.8, "mean_absolute_difference_in_changes_between_members_as_percent_of_their_mean_size": 8.9}}}]}